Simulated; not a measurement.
{"formula": "Ti2WSn", "space_group": "P4/mmm", "property": "Mössbauer parameters", "of": {"nucleus": "119Sn"}, "method": {"name": "r²SCAN", "program": "dft", "known_error": "In our tests its isomer shifts missed 27 measured ones by 0.12 mm/s on average, and its splittings were typically a quarter off, and too large for tin(II)."}, "notes": ["The parameters are for atoms at rest. Velocities are for the γ ray of 23.87 keV. The splitting has the sign of eQVzz, for the excited level's tabulated quadrupole moment Q of −132 mb (Stone, IAEA, INDC(NDS)-0833, 2021).", "The isomer shift is against CaSnO₃ or SnO₂, from the density at the nucleus by a straight line that is fitted to the measured shifts of 27 sites. How well it ranks similar crystals hasn't been tested.", "Spin–orbit coupling is left out, which can move the gradients at and beside W and Sn. In our tests it moved some heavy elements' by next to nothing, and Bi's in Bi₂Se₃ by over half."], "structure": {"cell": {"a": 4.426, "c": 3.48}, "sites": [["Ti", "2e", 0, 0.5, 0.5], ["W", "1a", 0, 0, 0], ["Sn", "1c", 0.5, 0.5, 0]], "relaxed_in": "r²SCAN", "starting_structure": "a calculated one from the Alexandria database"}, "values": {"sites": {"Sn": {"isomer_shift_mm_per_s": 1.47, "quadrupole_splitting_mm_per_s": -0.25, "Vzz_1e21_V_per_m2": 3.06, "asymmetry": 0, "Vzz_axis": "along c"}}}, "ground_state": {"method": "r²SCAN", "program": "dft", "energy_above_hull_meV_per_atom": 73, "magnetic_order": "none"}, "notes_on_the_results": {"notes": ["By Löwdin's projections, Sn's valence shell holds 1.30 s and 3.24 p electrons, of which the p orbital along the axis of Vzz holds 1.01 electrons, and the two across it 1.11 each on average. These counts move charge from anions to cations, so they compare only between sites with like neighbours, and to about 0.03 electron. In our tests an imbalance of under 0.2 electron followed the gradient poorly. In a few test crystals an s electron was worth about +3.6 mm/s of shift, and a p electron −0.4."]}, "run_times": {"this_property": ["r²SCAN single point with electric field gradients (4 atoms, 14,256 k-points): 13 s on 16 vCPUs (AMD EPYC).", "r²SCAN single point with electric field gradients (4 atoms, 5,408 k-points): 30 s on 4 vCPUs (Intel Xeon).", "r²SCAN single point (4 atoms, 3,146 k-points): 22 s on 4 vCPUs (Intel Xeon).", "Together these used 6.9 vCPU-minutes."]}}